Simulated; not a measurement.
{"formula": "Ga2SbAs", "space_group": "P-4m2", "property": "relaxed structure and formation energy", "method": {"name": "r²SCAN+rVV10", "program": "dft", "known_error": "On compounds with a large volume per atom in our tests, it missed measured formation enthalpies by 0.06 eV per atom and volumes by 1.7% on average. Its competing phases and elements may have used one too. Put on one zero, their energies agreed within 0.13 meV per atom in nine of ten, but about one magnetic run in fifty ended in another state."}, "notes": ["A learned potential took the relaxation's first steps, and DFT finished it. No distortion of lower symmetry was looked for, except any that an order of spins or orbitals brings, so the crystal may be unstable against one.", "The values with spin–orbit coupling rest on a further run, with no atom moved. All the others leave it out.", "The hull is built from a list of measured and predicted phases of these elements, in the same method. Most of those were relaxed by a learned potential and then loosely by DFT, which in a few left the potential's cell as it was.", "Our list of phases has no other structure of this formula, so none was compared.", "Its two gaps alone don't show whether spin–orbit coupling has inverted the bands.", "With spin–orbit coupling a gap in r²SCAN+rVV10 is usually too narrow, unless the bands are inverted, so it needn't be nearer the real one than the gap without."], "caution": "Some of these results are doubtful; see the notes after them.", "structure": {"cell": {"a": 4.157, "c": 5.88}, "sites": [["Ga", "2g", 0, 0.5, 0.2672], ["Sb", "1a", 0, 0, 0], ["As", "1c", 0.5, 0.5, 0.5]], "relaxed_in": "r²SCAN+rVV10", "before_relaxation": {"source": "an ordered model of a disordered alloy, made by putting other elements into a structure from the Materials Project or the Crystallography Open Database and relaxing it with the learned potential PET-OMat", "space_group": "P-4m2", "cell": {"a": 4.238, "c": 5.988}, "sites": [["Ga", "2g", 0, 0.5, 0.2671], ["Sb", "1a", 0, 0, 0], ["As", "1c", 0.5, 0.5, 0.5]]}}, "values": {"formation_energy_eV_per_atom": -0.288, "energy_above_hull_meV_per_atom": 35, "cohesive_energy_eV_per_atom": 3.27, "band_gap_eV": 0.3, "gap_is_direct": true, "least_direct_gap_eV": 0.3, "density_g_per_cm3": 5.49, "volume_Å3_per_atom": 25.4, "magnetic_order": "none", "formation_energy_with_spin_orbit_eV_per_atom": -0.288, "band_gap_with_spin_orbit_eV": 0.12, "least_direct_gap_with_spin_orbit_eV": 0.12, "dimensions_of_bonding": 3, "is_polar": false, "nearest_neighbours_Å": {"Ga–As": 2.49, "Ga–Sb": 2.61}, "neighbours": {"Ga": "2 As at 2.49 Å and 2 Sb at 2.61 Å", "Sb": "4 Ga at 2.61 Å [tetrahedron]", "As": "4 Ga at 2.49 Å [AsGa₄ tetrahedron]"}, "lowest_mixture_of_other_formulas": [{"formula": "GaAs", "space_group": "F-43m", "share_of_atoms": 0.5, "formation_energy_eV_per_atom": -0.441, "structure_is_from": "the Materials Project"}, {"formula": "GaSb", "space_group": "F-43m", "share_of_atoms": 0.5, "formation_energy_eV_per_atom": -0.206, "structure_is_from": "the Materials Project"}], "energy_above_that_mixture_meV_per_atom": 35}, "measured": ["Measured on GaAs0.5Sb0.5 (alloy, F-43m): band gap 0.81 eV."], "notes_on_the_results": {"notes": ["With a gap as narrow as this crystal's, r²SCAN+rVV10 can put the wrong valley lowest, as it does in Ge.", "The formation energy is relative to α-Ga, rhombohedral Sb and grey As.", "No moments survive from a start with parallel spins.", "The band gap is direct, at Γ.", "In r²SCAN+rVV10, a gap as narrow as this crystal's is often half the real one, or less."]}, "run_times": {"relaxation_and_ground_state": ["The learned potential PET-MAD, first guess at the structure, which DFT may not use (4 atoms): 9 s on 4 vCPUs (Intel Xeon).", "r²SCAN+rVV10 single point, 5 runs (4 atoms): from 5 s (108 k-points, light settings) to 9 s (392 k-points) on 4 vCPUs (AMD EPYC), summing to 34 s.", "r²SCAN+rVV10 relaxation (4 atoms, 245 k-points, 5 steps): 11 s on 4 vCPUs (AMD EPYC).", "r²SCAN+rVV10 single point with band energies, 3 runs (4 atoms, 216 k-points): from 8 s (bands at 3 k-points) to 13 s (bands at 138 k-points) on 4 vCPUs (AMD EPYC), summing to 30 s.", "r²SCAN+rVV10+SOC single point with band energies (4 atoms, 108 k-points, bands at 10 k-points): 14 s on 4 vCPUs (AMD EPYC).", "r²SCAN+rVV10+SOC single point with band energies (4 atoms, 108 k-points, with a search for the band edges over many further k-points): 5 s on 16 vCPUs (AMD EPYC).", "Together these used 7.9 vCPU-minutes."]}}